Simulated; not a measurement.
{"formula": "AlPSe", "space_group": "C2/m", "property": "spin–orbit splittings at the band edges", "method": {"name": "r²SCAN with spin–orbit coupling", "program": "dft", "known_error": "In our tests on 11 semiconductors with no atom heavier than tellurium, r²SCAN's split-off energies were typically 5% under the measured ones (in Carrier and Wei, arXiv:cond-mat/0403409), while its gaps are usually too narrow, and its spin splittings have had only one test against measurement (Sakano et al., arXiv:1205.3005)."}, "notes": ["The bands, and so the gap, were made self-consistent with spin–orbit coupling, with no atom moved.", "The crystal has an inversion, which with time reversal keeps every level twofold, so no band's spins are split.", "Coordinates of k are in the reciprocal axes of the conventional cell."], "caution": "The crystal's structure or ground state is in some doubt; see the notes after the results.", "structure": {"cell": {"a": 12.816, "b": 3.6, "c": 6.91, "beta": 116.73}, "sites": [["Al", "4i", 0.1963, 0, 0.1158], ["P", "4i", 0.1844, 0, 0.442], ["Se", "4i", 0.3935, 0, 0.1376]], "relaxed_in": "r²SCAN+rVV10", "starting_structure": "a calculated one from the Alexandria database"}, "values": {"r²SCAN_gap_without_the_coupling_eV": 0.83, "r²SCAN_gap_with_the_coupling_eV": 0.84, "valence_top_at": "near k = (0.38, 0, −0.05)", "conduction_bottom_at": "near k = (0.54, 0, 0.06)", "valence_spin_splitting_meV": 0, "valence_spin_splitting_coefficient_α_eV_Å": 0, "conduction_spin_splitting_meV": 0, "conduction_spin_splitting_coefficient_α_eV_Å": 0}, "ground_state": {"method": "r²SCAN+rVV10", "program": "dft", "energy_above_hull_meV_per_atom": 131, "magnetic_order": "none"}, "notes_on_the_results": {"notes": ["Without the coupling, neither edge is a threefold level that lies clear of the other bands, so no split-off energy is given.", "The remaining notes are on the crystal's structure and ground state.", "At its size, the gap in r²SCAN+rVV10 is typically 20 to 40% too narrow, by our tests, and can be under half the real one."]}, "run_times": {"this_property": ["r²SCAN single point, 2 runs (6 atoms): 6 s (64 k-points) and 10 s (288 k-points) on 4 vCPUs (AMD EPYC).", "r²SCAN single point with band energies (6 atoms, 200 k-points, bands at 240 k-points): 8 s on 16 vCPUs (AMD EPYC).", "r²SCAN single point with band energies, 2 runs (6 atoms, 200 k-points): 8 s (bands at 22 k-points) and 11 s (bands at 44 k-points) on 4 vCPUs (AMD EPYC).", "r²SCAN+SOC single point with band energies (6 atoms, 108 k-points, with a search for the band edges over many further k-points): 6 s on 16 vCPUs (AMD EPYC).", "Together these used 6.1 vCPU-minutes."]}}